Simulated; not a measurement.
{"property": "capture of carriers at a defect's level", "host": "monoclinic HfO₂", "formula": "HfO2", "space_group": "P2_1/c", "defect": "Si on a site of Hf next to Ti on a site of Hf", "symbol": "Si_Hf–Ti_Hf", "level": "(-2/-3)", "series": ["Capture at the levels of Si_Hf–Ti_Hf in monoclinic HfO₂", "Capture at the (-2/-3) level of Si_Hf in monoclinic HfO₂, alone and with a neighbouring defect", "Capture at the (-2/-3) level of Ti_Hf in monoclinic HfO₂, alone and with a neighbouring defect"], "method": "Every value is calculated by DFT, and not measured, in our plane-wave PAW DFT code. Each is under its method's name: the screened hybrid HSE06; DD-r²SCAN, which is r²SCAN with a share of 1/ε∞ = 0.22 of unscreened exact exchange; the middle-range hybrid HISS; or plain r²SCAN, whose gap is too narrow. The cell has 144 sites, on r²SCAN's lattice, with one mean-value k-point and smooth cutoffs centred on 510 eV (HSE06 and HISS) and 540 eV (DD-r²SCAN and r²SCAN). Each charge's start came from a search of many sites, shapes and spins in r²SCAN and HSE06, on an earlier build. HSE06 relaxed those starts. To find two states that a downhill path joins, one charge's structure is then given the other charge and relaxed. Each method relaxed both states at those spins, and followed each along the line through the minima, with closed shells kept unpolarised. Lower electronic states were searched for at both minima's structures, and not at the other points. The points take a looser SCF tolerance than the default, which moved a test's energy by under 0.2 meV. Where the carrier leaves its orbital on the defect, the difference of the two curves is extended as a straight line. Levels have Kumagai and Oba's correction (Phys. Rev. B 89, 195205), and count from that method's own band edges. The ions beyond the cell are added, as a second vibration that a point charge displaces, to the relaxation energies, Huang–Rhys factors, light, barriers and cross-sections. Cross-sections follow Alkauskas, Yan and Van de Walle (Phys. Rev. B 90, 075202), on each method's anharmonic curves. All take HSE06's electron–phonon coupling with the bands within 26 meV of the edge, uncorrected for the cell's charge, and a point charge's Sommerfeld factor at HSE06's harmonic mean mass. That analysis is by our own code. There is no spin–orbit coupling, dispersion term, vibrational entropy or narrowing of the gap by vibrations.", "lab_check": {"result": "This kind missed most of the marks that were set before it was compared with measurements. Only its levels passed. The figures are HSE06's, mostly for Si, Ge and GaN, and no gate oxide or silicon nitride was checked.", "levels": "Passed in HSE06 and DD-r²SCAN, and missed in the other two. 55 of 57 were found, and missed by 0.13 eV on average (10% of the gap), and by up to 0.67. DD-r²SCAN's missed by 0.13, HISS's by 0.18 and r²SCAN's by 0.28. Differences within a host missed by 0.14 eV, which is 90% of their mean size, though those over 0.2 eV had the right sign in 93% of pairs. The only three in oxides (Ga₂O₃ and ZnO) were all about 0.4 eV too shallow (34 to 71% of their depth). HSE06's gaps of GaN and AlN are 8% too narrow, and the other hybrids' 5 to 16% too wide. Oxides' gaps may be further off.", "relaxation_energies": "Missed. 20 were too large by 0.17 eV on average (53% of the measured mean), as an offset and not a factor, and the other hybrids' were larger still. In GaN about 0.07 eV of that comes from how the measured ones are defined. Changes within a host were good to 28%, and those over 0.1 eV had the right sign in 96% of pairs. Ten phonon energies were 37% too low, largely as they leave out the ions beyond the cell.", "light": "Missed. All 16 energies were too low, by 0.45 eV on average (17%; DD-r²SCAN's missed by 12% and HISS's by 11%) and by up to 1.3 in ZnO, though changes over 0.2 eV within a host all had the right sign. Ten widths in GaN were within 11% on average, but their order was unreliable.", "cross_sections": "Missed badly. 30 of 44 got a value. The 16 that release under three times their relaxation energy were off by a median factor of 10, and by up to 10⁵. The other 14 were off by a median factor of about 6,000, and by up to 10¹⁰ or more, nearly all too low, as were all 7 at attractive centres.", "barriers": "Missed. The cross-sections' own had a value for only 11, which missed by 0.02 eV on average, or as much as their size. Of the 16 classical barriers on the curves, 8 were under 0.1 eV, and the rest were 0.12 to 2.3 eV. So a high barrier or a small cross-section here doesn't show that the real capture is slow."}, "known_error": "A random sample, of 69 levels of 25 defects, was repeated in HSE06 in a cell about twice as large, at one k-point. In gaps over 2 eV the levels moved by 0.3% of the gap on average, the relaxation energies by 1.5% of their mean and the barriers by 5% of theirs. In narrower gaps those were 1.3%, 7% and 27%, the last mostly in a few cases. Cross-sections typically moved under twofold, but at worst by over 10⁵ (in Ge). By the later, fuller set of those repeats, about one in nine distances between the minima, and one in seven Huang–Rhys factors, moved by 10% or more. Searching 26 crossings in all coordinates changed their barriers by about 20% of their mean, and lowered 5 by over 0.1 eV. In a small cell, VASP's HSE06 repeated 172 sums of the two relaxation energies to 0.3% of their mean in the wider gaps, and to 0.5% in the narrower. In one more it ended in another electronic state, and was 55% higher. A barrier that rests on an extended curve is rough. Searching 61 defects again, with three times the random moves, found a lower state at 7 of their 183 stable charges (4%).", "definitions": "Q is the mass-weighted distance along the straight line from the higher charge's minimum (x = 0) to the lower's (x = 1). A charge's relaxation energy is its energy at the other's structure above its own minimum. Its phonon energy is from the cell's curvature along Q about that minimum, and its Huang–Rhys factor counts the phonons in its relaxation. A barrier on the curves is the least classical energy at which the two states meet, with the carrier at its band's edge. Tunnelling or a crossing off the line can make a real activation energy far lower, and a repulsive centre's field adds to it. Marcus's is (released − λ)²/4λ, for the mean relaxation energy λ, where the two are within twofold. A capture is inverted if it releases more than the final charge's relaxation energy. Light's energies are vertical ones, between the level and that band's edge. They're given where they lie in the gap and both charges keep the carrier on the defect, and don't show that it glows. A width is at half height, for a Gaussian. It takes one vibration along the line for all those in the cell, and so is narrower than they would give wherever soft and stiff ones both take part. A cross-section is for direct capture by many phonons alone, into one final structure, and is the coefficient over √(3kT/m), with the density-of-states mass. It leaves out capture through excited or hydrogen-like states, other vibrations, Auger capture and light, so a real one can be far larger. The carrier is taken to be in its band, though many oxides trap holes by themselves. A host's atom between the sites, with an empty site beside it, has sometimes just swung aside by about 1 Å, with its bonds whole. A small v is a vacancy.", "notes_with_values_in_HSE06_unless_they_name_another_method": ["In this host HSE06 traps a hole with no defect, about 0.11 eV from its band's edge. So a defect binds one only by as much as its level is deeper than that.", "Some of these results are doubtful; see the notes after them."], "band_gap_eV": {"HSE06": 5.72, "DD-r²SCAN": 6.58, "HISS": 6.58, "r²SCAN": 4.59}, "level_above_valence_band_eV": {"HSE06": 5.27, "DD-r²SCAN": 5.96, "HISS": 6.11, "r²SCAN": 4.54}, "distance_between_the_minima_u½Å": {"HSE06": 1.89, "DD-r²SCAN": 1.91, "HISS": 1.92, "r²SCAN": 1.76}, "longest_move_of_an_atom_Å": {"HSE06": 0.14, "DD-r²SCAN": 0.14, "HISS": 0.14, "r²SCAN": 0.14}, "part_of_each_relaxation_energy_from_ions_beyond_the_cell_eV": 0.28, "states": [{"charge": -2, "net_spin_μB": 0, "structure_in_HSE06": "One Si lies 0.68 Å from a 7-fold site of Hf, with 3 O at 1.66 to 1.67 Å and 1 Ti at 2.83 Å. One Ti lies on a 7-fold site of Hf, with 7 O at 2.01 to 2.28 Å and 1 Si at 2.83 Å. Those two atoms are 2.83 Å apart.", "relaxation_energy_eV": {"HSE06": 1.2, "DD-r²SCAN": 1.26, "HISS": 1.35, "r²SCAN": 0.98}, "phonon_energy_meV": {"HSE06": 47, "DD-r²SCAN": 48, "HISS": 50, "r²SCAN": 44}, "Huang_Rhys_factor": {"HSE06": 23.0, "DD-r²SCAN": 24.0, "HISS": 25.0, "r²SCAN": 19.0}}, {"charge": -3, "net_spin_μB": 1, "structure_in_HSE06": "One Si lies 0.55 Å from a 7-fold site of Hf, with 3 O at 1.76 to 1.78 Å. One Ti lies on a 7-fold site of Hf, with 7 O at 2.00 to 2.28 Å. Those two atoms are 2.88 Å apart.", "relaxation_is_a_rough_one_from_an_extended_curve_in": "r²SCAN", "relaxation_energy_eV": {"HSE06": 0.91, "DD-r²SCAN": 0.66, "HISS": 0.77, "r²SCAN": 0.65}, "phonon_energy_meV": {"HSE06": 43, "DD-r²SCAN": 44, "HISS": 46, "r²SCAN": 37}, "Huang_Rhys_factor": {"HSE06": 18.0, "DD-r²SCAN": 12.0, "HISS": 14.0, "r²SCAN": 13.0}}], "electron_capture": {"reaction": "Si_Hf–Ti_Hf(-2) + e⁻ → Si_Hf–Ti_Hf(-3)", "centre": "repulsive", "energy_released_eV": {"HSE06": 0.45, "DD-r²SCAN": 0.62, "HISS": 0.47, "r²SCAN": 0.05}, "barrier_rests_on_an_extended_curve_in": "DD-r²SCAN", "barrier_on_the_curves_eV": {"HSE06": 0.09, "DD-r²SCAN": 0.06}, "Marcus's_barrier_eV": {"HSE06": 0.09, "DD-r²SCAN": 0.03, "HISS": 0.08, "r²SCAN": 0.18}, "absorbed_light_that_frees_the_carrier_eV": {"HSE06": 1.65, "DD-r²SCAN": 1.88, "HISS": 1.81, "r²SCAN": 1.03}, "direct_multiphonon_cross_section_at_300_K_cm²": {"HSE06": 3.1e-19, "DD-r²SCAN": 9.2e-19, "HISS": 1.1e-19, "r²SCAN": 1.3e-20}, "its_range_among_the_hybrids_in_decades": 0.9, "in_HSE06": {"coupling_eV_per_u½Å": 0.076, "coupling_taken_at": "Si_Hf–Ti_Hf(-3)", "Sommerfeld_factor_at_300_K": 0.00016, "coefficient_at_300_K_cm³_per_s": 2.9e-12, "cross_section_cm²": {"150 K": 1.1e-20, "450 K": 1.8e-18}, "its_activation_energy_near_300_K_eV": 0.12}}, "hole_capture": {"reaction": "Si_Hf–Ti_Hf(-3) + h⁺ → Si_Hf–Ti_Hf(-2)", "centre": "attractive", "energy_released_eV": {"HSE06": 5.27, "DD-r²SCAN": 5.96, "HISS": 6.11, "r²SCAN": 4.54}, "barrier_rests_on_an_extended_curve_in": "HSE06, DD-r²SCAN, HISS and r²SCAN", "barrier_on_the_curves_eV": {"HSE06": "over 2.5", "DD-r²SCAN": "over 2.5", "HISS": "over 2.5", "r²SCAN": "over 2.5"}, "Marcus's_barrier_eV": {"HSE06": "over 2.5", "DD-r²SCAN": "over 2.5", "HISS": "over 2.5", "r²SCAN": "over 2.5"}, "emitted_light_eV": {"HSE06": 4.07, "DD-r²SCAN": 4.7, "HISS": 4.76, "r²SCAN": 3.55}, "its_width_at_0_K_eV": {"HSE06": 0.61, "DD-r²SCAN": 0.63, "HISS": 0.65, "r²SCAN": 0.56}, "doubts_on_the_cross_section": "In HSE06 the capture releases over three times its relaxation energy, where one vibration gives far too little, and other routes usually take over. An attractive centre often captures much faster through its hydrogen-like states.", "direct_multiphonon_cross_section_at_300_K_cm²": {"HSE06": "under 1e-24", "DD-r²SCAN": "under 1e-24", "HISS": "under 1e-24", "r²SCAN": "under 1e-24"}, "in_HSE06": {"coupling_eV_per_u½Å": 0.018, "coupling_taken_at": "Si_Hf–Ti_Hf(-3)", "Sommerfeld_factor_at_300_K": 45.0}}, "agreement_between_methods": {"the_level_lies": {"in the gap's upper half": "HSE06, DD-r²SCAN, HISS and r²SCAN"}, "the_lower_barrier_on_the_curves_is": {"the electron's": "HSE06, DD-r²SCAN, HISS and r²SCAN"}, "the_electron's_capture_is": {"not inverted": "HSE06, DD-r²SCAN, HISS and r²SCAN"}, "the_hole's_capture_is": {"inverted": "HSE06, DD-r²SCAN, HISS and r²SCAN"}, "range_of_λ_among_the_hybrids_as_percent_of_its_mean": 9}, "atoms_in_HSE06": {"orbital_that_takes_the_carrier": "By Löwdin's projections at x = 0.5 and one k-point, which can make like atoms differ, it has 60% on Si1 (mostly s), and 2% on the half of the atoms that is furthest from the defect.", "bonds_and_near_distances_that_change_most_Å_from_-2_to_-3": ["O3–Si1 1.672 → 1.783", "O1–Si1 1.659 → 1.765", "O1–Ti1 2.107 → 2.004", "O2–Si1 1.669 → 1.772", "O6–Ti1 2.126 → 2.204", "Hf1–O2 2.109 → 2.042"], "columns": "atom | place at x = 0, in Å from the defect's middle | move to x = 1, in Å | moments at x = 0 and 1, in μB | Bader charges likewise", "nearest_atoms": ["Si1 | -0.96 0.32 -0.99 | -0.10 -0.05 -0.07 | -0.56 0.00 | 2.51 1.85", "Ti1 | 0.96 -0.32 0.99 | -0.03 0.03 -0.04 | 0.87 0.88 | 2.09 2.08", "O1 | 0.25 -0.82 -0.93 | 0.12 0.06 0.01 | -0.06 0.00 | -1.52 -1.49", "O2 | -0.38 1.59 -1.91 | 0.04 0.06 -0.01 | -0.06 0.00 | -1.55 -1.51", "O3 | -0.75 0.87 0.58 | -0.01 0.01 0.01 | -0.04 0.02 | -1.53 -1.50", "O4 | -0.26 -1.77 1.67 | -0.03 0.01 0.00 | 0.01 0.02 | -1.35 -1.36", "O5 | 1.54 1.16 2.38 | 0.01 0.01 0.00 | 0.01 0.01 | -1.40 -1.41", "O6 | 2.47 -1.41 -0.03 | 0.08 -0.01 0.00 | 0.01 0.01 | -1.40 -1.40", "O7 | 2.06 -1.35 2.60 | -0.01 0.01 -0.01 | 0.01 0.01 | -1.40 -1.41", "O8 | 2.01 1.29 -0.25 | 0.03 0.02 0.01 | 0.01 0.01 | -1.40 -1.40", "O9 | -3.27 1.38 -0.10 | -0.10 0.04 0.05 | -0.03 0.00 | -1.38 -1.38", "O10 | -2.76 -1.51 0.05 | -0.09 -0.06 0.03 | -0.03 0.00 | -1.37 -1.36", "O11 | -2.30 -1.43 -2.76 | -0.07 -0.07 -0.07 | -0.04 0.00 | -1.36 -1.35", "Hf1 | 1.36 2.75 -1.64 | -0.01 0.00 0.00 | -0.01 0.00 | 2.76 2.74"]}, "curves_in_HSE06": {"columns": "x | Q in u½Å | the cell's energy in eV above its own minimum, of Si_Hf–Ti_Hf(-2) | of Si_Hf–Ti_Hf(-3). Brackets mark a point that the curve leaves out, as one charge's electrons are changing their state there or before it, and a dash one that wasn't obtained.", "points": ["-1.70 | -3.21 | 2.492 | (3.306)", "-1.21 | -2.29 | 1.379 | (2.187)", "-0.79 | -1.49 | 0.596 | (1.364)", "-0.38 | -0.72 | 0.142 | (0.849)", "0.00 | 0.00 | 0.000 | (0.625)", "0.25 | 0.47 | 0.060 | 0.420", "0.50 | 0.94 | 0.237 | 0.193", "0.75 | 1.42 | 0.526 | 0.049", "1.00 | 1.89 | 0.920 | 0.000", "1.42 | 2.69 | 1.783 | 0.144", "1.86 | 3.52 | (2.703) | 0.597", "2.32 | 4.39 | – | 1.390", "2.83 | 5.34 | – | 2.584"]}, "host_crystal": {"primitive_cell_Å": ["5.1136 0.0000 -0.0068", "0.0000 5.1816 0.0000", "-0.8647 0.0000 5.2237"], "supercell_matrix": [[-1, 2, -1], [1, 2, 1], [2, -1, -1]], "nearest_image_Å": 12.4, "means_over_directions_in_r²SCAN": {"optical_permittivity": 4.55, "static_permittivity": 17.6, "mean_longitudinal_optical_phonon_meV": 83}, "masses_of_one_band_and_valley_in_HSE06": {"electron": {"density_of_states": 1.6, "harmonic_mean": 1.3}, "hole": {"density_of_states": 3.1, "harmonic_mean": 2.7}}}, "notes_on_the_results": {"notes_with_values_in_HSE06_unless_they_name_another_method": ["In the search for starts Si_Hf–Ti_Hf(-2) had another spin within 0.1 eV, so its spin is undecided.", "In r²SCAN the search's lowest Si_Hf–Ti_Hf(-2) had a net spin of 2 μB, but that method's values here are at HSE06's spin.", "Si_Hf–Ti_Hf(-2) has opposed moments, and may be a broken-symmetry stand-in for its true spin state.", "In the search for starts Si_Hf–Ti_Hf(-3) had another spin within 0.1 eV, so its spin is undecided.", "In the search for starts this pair at -3 lay above its separated parts at every Fermi level, so there it isn't bound, and would last only while they can't move.", "In HSE06, DD-r²SCAN and HISS the carrier changes its orbital on the defect between the minima. The curves keep to one orbital, so barriers beyond that change are less sure."]}, "run_times": ["HSE06 relaxation and search for lower electronic states in our DFT code, 3 runs (144 atoms): 58 to 64 s each on one H100.", "HSE06 in our DFT code: both charges' relaxations, the points of both curves, and the searches for lower electronic states (144 atoms): 400 s on one H100.", "HSE06 relaxation of the perfect supercell, and band edges in the primitive cell, in our DFT code (144 atoms): 19 s on one H200.", "HSE06 electron–phonon couplings with the band edges in our DFT code (144 atoms): 269 s on one H100.", "DD-r²SCAN in our DFT code: both charges' relaxations, the points of both curves, and the searches for lower electronic states (144 atoms): 510 s on one H100.", "DD-r²SCAN relaxation of the perfect supercell, and band edges in the primitive cell, in our DFT code (144 atoms): 17 s on one H200.", "HISS in our DFT code: both charges' relaxations, the points of both curves, and the searches for lower electronic states (144 atoms): 496 s on one H100.", "HISS relaxation of the perfect supercell, and band edges in the primitive cell, in our DFT code (144 atoms): 49 s on one H200.", "r²SCAN in our DFT code: both charges' relaxations, the points of both curves, and the searches for lower electronic states (144 atoms): 2,024 s on 32 vCPUs (Intel Xeon 6975P-C).", "r²SCAN relaxation of the perfect supercell, and band edges in the primitive cell, in our DFT code (144 atoms): 20 s on 32 vCPUs (AMD EPYC)."]}